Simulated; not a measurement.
{"formula": "Ga2Se3", "space_group": "Cc", "property": "an insulator's optical gap, which is its quasiparticle gap less the exciton's binding", "method": {"name": "G₀W₀ with the Wannier–Mott model, starting from the crystal as relaxed in r²SCAN", "program": "dft", "as_run": ["Optical gap by G₀W₀, with the Wannier–Mott model in place of the Bethe–Salpeter equation, in the DFT code, from r²SCAN's states on its structure from r²SCAN. Spin–orbit coupling, phonons and the ions' screening are left out."], "by_quantity": ["optical gap: G₀W₀ and the Wannier–Mott model, for the lowest exciton, which may be dark or indirect; with the binding by the Wannier–Mott model"], "in_general": "The lowest singlet exciton's binding energy is taken off G₀W₀'s gap from r²SCAN, which copper can make 1 eV too low. Spin–orbit coupling, phonons and the ions' screening are left out. The result missed 45 measured optical gaps above 3 eV by 0.4 eV on average, against HSE06's 0.8. It was 0.3 eV too high in d⁰ and f⁰ oxides under 5 eV, probably partly because our basis is incomplete, and averaged 0.3 too low above 5 eV. The DFT code calculates the quasiparticle levels and solves the equation. Our own scripts extrapolate both in k-points and basis, subtract the binding from the gap, and use the Wannier–Mott formula for an exciton that is too wide.", "caveats": ["No parameter was fitted to measurement, but r²SCAN is G₀W₀'s usual start here because it came nearest to measured gaps in tests, which may have included this crystal."]}, "notes": ["Optical gap by G₀W₀, with the Wannier–Mott model in place of the Bethe–Salpeter equation, in the DFT code, from r²SCAN's states on its structure from r²SCAN. Spin–orbit coupling, phonons and the ions' screening are left out."], "structure": {"cell": {"a": 6.727, "b": 11.829, "c": 6.696, "beta": 108.6}, "sites": [["Ga", "4a", 0, 0.085, 0], ["Ga", "4a", 0.032, 0.2514, 0.5036], ["Se", "4a", 0.1342, 0.4146, 0.3631], ["Se", "4a", 0.145, 0.2565, 0.8898], ["Se", "4a", 0.1617, 0.0782, 0.3849]], "relaxed_in": "r²SCAN", "starting_structure": "a measured one from the Crystallography Open Database"}, "values": {"optical_gap_by_G₀W₀_and_the_Wannier–Mott_model_in_eV": "2.41 (with the binding by the Wannier–Mott model)", "energy_of_the_lowest_direct_exciton_by_G₀W₀_and_the_Wannier–Mott_model_in_eV": 2.41, "excess_of_the_least_direct_gap_over_the_band_gap_by_G₀W₀_before_the_exciton_in_eV": 0, "binding_energy_of_the_exciton_that_the_optical_gap_counts_in_eV": "0.04 (by the Wannier–Mott model)", "band_gap_by_G₀W₀_before_the_exciton_in_eV": 2.45, "is_found_to_have_a_dark_or_weak_lowest_exciton_with_no_bright_line_within_0.4_eV_(counted_as_no_if_its_brightness_isn't_calculated)": false}, "notes_on_the_results": {"notes": ["Band gap by G₀W₀: 2.45 eV, direct, at Γ.", "The bands' curvature at r²SCAN's least direct gap suggests an exciton with a radius of 29 Å, too wide for the equation's k-meshes, so the equation wasn't tried. The Wannier–Mott model stands in, with r²SCAN's masses and an electronic permittivity of 6.94 by perturbation theory. It gives a binding energy of 0.04 eV. The exciton's brightness isn't calculated.", "Optical gap: 2.41 eV, with a numerical error of about 0.07 eV."], "on_the_method": {"caveats": ["The bands' curvature at r²SCAN's least direct gap suggests an exciton with a radius of 29 Å, too wide for the equation's k-meshes, so the equation wasn't tried. The Wannier–Mott model stands in, with r²SCAN's masses and an electronic permittivity of 6.94 by perturbation theory. It gives a binding energy of 0.04 eV."], "uncertainty_of_the_calculation": {"optical gap": "0.07 eV"}}}, "run_times": {"this_calculation": ["G₀W₀@r²SCAN quasiparticle energies with their ground state, 4 runs (10 atoms): from 10 s (4 k-points, 647 bands, 100 eV screening cutoff) to 47 s (4 k-points, 1,305 bands, 165 eV screening cutoff) on 4 vCPUs (AMD EPYC), summing to 2.1 min.", "G₀W₀@r²SCAN quasiparticle energies with their ground state, 2 runs (10 atoms): 23 s (24 k-points, 647 bands, 100 eV screening cutoff) and 31 s (4 k-points, 2,494 bands, 260 eV screening cutoff) on 16 vCPUs (AMD EPYC).", "r²SCAN single point with band energies (10 atoms, 36 k-points, bands at 9 k-points): 20 s on 4 vCPUs (Intel Xeon).", "r²SCAN single point with band energies (10 atoms, 180 k-points, bands at 53 k-points): 15 s on 16 vCPUs (AMD EPYC).", "r²SCAN DFPT permittivity and Born charges with their ground state (10 atoms, 96 k-points, 480-point k-mesh for the field's response in a reduced basis): 3.8 min on 16 vCPUs (AMD EPYC).", "Together these used 89 vCPU-minutes."]}}